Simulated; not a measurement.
{"formula": "CaFe2(SeO3)4", "space_group": "P1", "property": "electric field gradients and quadrupole couplings", "method": {"name": "r²SCAN+U (U = 2.5 eV on Fe)", "program": "dft", "known_error": "In our tests on 74 crystals, none a known magnet or with a U, 83 quadrupole couplings lay typically 10% from the measured ones, but small ones can be far off, and in four salts with nearly degenerate d orbitals Fe's Mössbauer splittings were mostly 1.6 to 3 times too large."}, "notes": ["The gradients are for atoms at rest. Vzz is the tensor's principal value of largest size. A coupling is the size of eQVzz/h, for the isotope's tabulated quadrupole moment Q (Stone, IAEA, INDC(NDS)-0833, 2021). A site's number counts its element's sites in the structure's order.", "The gradients are those of the magnetic state, whose order, uneven filling of the orbitals or slight distortion can give a site a gradient or an asymmetry that the structure's symmetry forbids. Where it makes a site's atoms differ, the largest is given. An NQR line leaves out the hyperfine field of that order, which would split it.", "The remaining notes are on the crystal's structure and ground state.", "In our tests on oxides, the gap in r²SCAN with a U missed measured ones by 0.5 eV on average, and was about as often too wide as too narrow.", "r²SCAN+U can choose the wrong magnetic order, or give one to a crystal that really has none."], "caution": "Some of these results are doubtful; see the notes after them.", "structure": {"cell": {"a": 5.213, "b": 6.705, "c": 7.518, "alpha": 93.88, "beta": 92.56, "gamma": 96.55}, "sites": [["Ca", "1a", -0.0124, -0.0005, 0.0009], ["Fe", "1a", 0.1003, 0.9895, 0.4758], ["Fe", "1a", 0.5905, 0.4881, 0.9711], ["Se", "1a", 0.0781, 0.4379, 0.7191], ["Se", "1a", 0.1125, 0.5389, 0.2294], ["Se", "1a", 0.5899, 0.7921, 0.6473], ["Se", "1a", 0.6021, 0.1822, 0.2952], ["O", "1a", 0.0913, 0.6977, 0.4108], ["O", "1a", 0.1013, 0.2808, 0.5359], ["O", "1a", 0.2294, 0.3231, 0.888], ["O", "1a", 0.2975, 0.0606, 0.2493], ["O", "1a", 0.4257, 0.992, 0.621], ["O", "1a", 0.4315, 0.5866, 0.1888], ["O", "1a", 0.5329, 0.7515, 0.8661], ["O", "1a", 0.6799, 0.2347, 0.0812], ["O", "1a", 0.7587, 0.3866, 0.7574], ["O", "1a", 0.7855, 0.9879, 0.3039], ["O", "1a", 0.8975, 0.9163, 0.6898], ["O", "1a", 0.9526, 0.6508, 0.0624]], "relaxed_in": "r²SCAN+U (U = 2.5 eV on Fe)", "starting_structure": "a guess, made by putting other elements into another crystal's structure, and relaxing or resizing it with learned potentials"}, "values": {"sites": {"Ca": {"Vzz_1e21_V_per_m2": 2.62, "asymmetry": 0.6, "isotope": "43Ca", "quadrupole_coupling_size_MHz": 2.59, "highest_NQR_line_MHz": 0.534}, "Fe1": {"Vzz_1e21_V_per_m2": 2.27, "asymmetry": 0.83}, "Fe2": {"Vzz_1e21_V_per_m2": 5.19, "asymmetry": 0.78}, "Se1": {"Vzz_1e21_V_per_m2": -35.8, "asymmetry": 0.1}, "Se2": {"Vzz_1e21_V_per_m2": -36.1, "asymmetry": 0.14}, "Se3": {"Vzz_1e21_V_per_m2": -35.0, "asymmetry": 0.14}, "Se4": {"Vzz_1e21_V_per_m2": -35.8, "asymmetry": 0.11}, "O1": {"Vzz_1e21_V_per_m2": 14.3, "asymmetry": 0.1, "Vzz_axis": "towards a neighbouring Se", "isotope": "17O", "quadrupole_coupling_size_MHz": 8.85, "highest_NQR_line_MHz": 2.65}, "O2": {"Vzz_1e21_V_per_m2": 14.2, "asymmetry": 0.09, "Vzz_axis": "towards a neighbouring Se", "isotope": "17O", "quadrupole_coupling_size_MHz": 8.81, "highest_NQR_line_MHz": 2.64}, "O3": {"Vzz_1e21_V_per_m2": 12.7, "asymmetry": 0.51, "Vzz_axis": "towards a neighbouring Se", "isotope": "17O", "quadrupole_coupling_size_MHz": 7.87, "highest_NQR_line_MHz": 2.25}, "O4": {"Vzz_1e21_V_per_m2": 13.4, "asymmetry": 0.38, "Vzz_axis": "towards a neighbouring Se", "isotope": "17O", "quadrupole_coupling_size_MHz": 8.26, "highest_NQR_line_MHz": 2.41}, "O5": {"Vzz_1e21_V_per_m2": 13.8, "asymmetry": 0.07, "Vzz_axis": "towards a neighbouring Se", "isotope": "17O", "quadrupole_coupling_size_MHz": 8.57, "highest_NQR_line_MHz": 2.57}, "O6": {"Vzz_1e21_V_per_m2": 13.7, "asymmetry": 0.2, "Vzz_axis": "towards a neighbouring Se", "isotope": "17O", "quadrupole_coupling_size_MHz": 8.5, "highest_NQR_line_MHz": 2.53}, "O7": {"Vzz_1e21_V_per_m2": 13.4, "asymmetry": 0.21, "Vzz_axis": "towards a neighbouring Se", "isotope": "17O", "quadrupole_coupling_size_MHz": 8.27, "highest_NQR_line_MHz": 2.46}, "O8": {"Vzz_1e21_V_per_m2": 13.3, "asymmetry": 0.32, "Vzz_axis": "towards a neighbouring Se", "isotope": "17O", "quadrupole_coupling_size_MHz": 8.26, "highest_NQR_line_MHz": 2.43}, "O9": {"Vzz_1e21_V_per_m2": 13.9, "asymmetry": 0.17, "Vzz_axis": "towards a neighbouring Se", "isotope": "17O", "quadrupole_coupling_size_MHz": 8.59, "highest_NQR_line_MHz": 2.56}, "O10": {"Vzz_1e21_V_per_m2": 13.9, "asymmetry": 0.13, "Vzz_axis": "towards a neighbouring Se", "isotope": "17O", "quadrupole_coupling_size_MHz": 8.58, "highest_NQR_line_MHz": 2.57}, "O11": {"Vzz_1e21_V_per_m2": 13.2, "asymmetry": 0.43, "Vzz_axis": "towards a neighbouring Se", "isotope": "17O", "quadrupole_coupling_size_MHz": 8.17, "highest_NQR_line_MHz": 2.37}, "O12": {"Vzz_1e21_V_per_m2": 13.0, "asymmetry": 0.41, "Vzz_axis": "towards a neighbouring Se", "isotope": "17O", "quadrupole_coupling_size_MHz": 8.03, "highest_NQR_line_MHz": 2.34}}}, "ground_state": {"method": "r²SCAN+U", "program": "dft", "energy_above_hull_meV_per_atom": 4, "magnetic_order": "antiferromagnetic"}, "notes_on_the_results": {"notes": ["By Löwdin's projections, O1's p orbital along the axis of Vzz holds 1.43 electrons, and the two across it 1.81 each on average; O2's p orbital along the axis of Vzz holds 1.43 electrons, and the two across it 1.81 each on average; O9's p orbital along the axis of Vzz holds 1.42 electrons, and the two across it 1.79 each on average. These counts move charge from anions to cations, so they compare only between sites with like neighbours, and to about 0.03 electron. In our tests such counts followed large changes of a gradient, but not always those of about 10%.", "Where the asymmetry is near 1, Vzz's sign and axis say little."]}, "run_times": {"this_property": ["r²SCAN+U single point with electric field gradients (38 atoms, 84 k-points, spin-polarised): 1.7 min on 16 vCPUs (AMD EPYC).", "r²SCAN+U single point (38 atoms, 84 k-points, spin-polarised): 2.7 min on 16 vCPUs (AMD EPYC).", "Together these used 70 vCPU-minutes."]}}